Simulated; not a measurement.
{"formula": "La14YSc", "space_group": "P4/mmm", "property": "Bader charges", "method": {"name": "r²SCAN, with Bader's analysis of the density", "program": "our DFT code", "known_error": "In our tests on over 100 crystals, our DFT code's and VASP's mean charges of an element differed by 0.01 e in the median, and by about 0.3 e at most, in perchlorates, where our DFT code's match a calculation with all the electrons."}, "notes": ["Sites are numbered by element in the order of the structure's list, and are given only where an element's atoms differ by 0.05 e or more.", "A Bader charge is not an oxidation state: in a salt it's usually smaller, and in an alloy it also counts how the atoms share the space.", "Our own script averages the atoms' charges, and gives any maximum of the density on a bond between two like atoms of a non-metal or metalloid to those atoms.", "Electrons between the atoms, as in an electride, count as an atom's unless the density has a maximum there."], "structure": {"cell": {"a": 7.408, "c": 10.475}, "sites": [["La", "1a", 0, 0, 0], ["La", "1c", 0.5, 0.5, 0], ["La", "2e", 0, 0.5, 0.5], ["La", "2f", 0, 0.5, 0], ["La", "8r", 0.256, 0.256, 0.2533], ["Y", "1b", 0, 0, 0.5], ["Sc", "1d", 0.5, 0.5, 0.5]], "relaxed_in": "r²SCAN", "starting_structure": "a calculated one from the Alexandria database"}, "values": {"mean_charges_e": {"La": -0.01, "Y": 0.21, "Sc": -0.03}, "charges_of_unlike_sites_e": {"La1": 0.01, "La2": -0.01, "La3": -0.07, "La4": 0.01, "La5": -0.01}, "mean_basin_volumes_Å3": {"La": 36.6, "Y": 32.3, "Sc": 29.7}}, "ground_state": {"method": "r²SCAN", "program": "our DFT code", "energy_above_hull_meV_per_atom": 30, "magnetic_order": "none"}, "run_times": {"this_property": ["Our DFT code, r²SCAN single point with Bader charges (16 atoms, 392 k-points): 28 s on 16 vCPUs (AMD EPYC)."]}}